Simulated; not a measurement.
{"formula": "Y2PdPt4Al3", "space_group": "P-4m2", "property": "relaxed structure and formation energy", "method": {"name": "r²SCAN", "program": "our DFT code", "known_error": "On alloys and other crystals with few anions or none in our tests, it missed measured formation enthalpies by 0.05 eV per atom and volumes by 1.5% on average. Its competing phases and elements may have used any of our builds. Put on one zero, their energies agreed within 0.13 meV per atom in nine of ten, but about one magnetic run in fifty ended in another state."}, "notes": ["A learned potential took the relaxation's first steps, and DFT finished it. No distortion of lower symmetry was looked for, except any that an order of spins or orbitals brings, so the crystal may be unstable against one.", "The values with spin–orbit coupling rest on a further run, with no atom moved. All the others leave it out. In our tests on six compounds, our DFT code and VASP differed by 0.01 eV per atom on average in the coupling's effect on the formation energy.", "The hull is built from a list of measured and predicted phases of these elements, in the same method. Most of those were relaxed by a learned potential and then loosely by DFT, which in a few left the potential's cell as it was.", "In our tests the cohesive energies of 22 transition metals missed by 0.4 eV per atom on average, and a compound carries its elements' errors in proportion.", "The states at the Fermi level are averaged over about 0.1 eV.", "A label such as Pt1 counts that element's sites, in the structure's order.", "The formation energy is relative to hcp Y (ferromagnetic in r²SCAN, unlike the real metal; the moments lower that metal by about 40 meV per Y atom), fcc Pd (ferromagnetic in r²SCAN, unlike the real metal; the moments lower that metal by about 10 meV per Pd atom), fcc Pt and fcc Al.", "Our list of phases has no other structure of this formula, so none was compared."], "values": {"formation_energy_eV_per_atom": -1.118, "energy_above_hull_meV_per_atom": 96, "cohesive_energy_eV_per_atom": 5.7, "band_gap_eV": 0.0, "states_at_fermi_level_per_eV_per_atom": 0.37, "unenhanced_sommerfeld_coefficient_mJ_per_K2_per_mol_of_atoms": 0.86, "density_g_per_cm3": 10.42, "volume_Å3_per_atom": 18.26, "magnetic_order": "none", "formation_energy_with_spin_orbit_eV_per_atom": -1.098, "band_gap_with_spin_orbit_eV": 0.0, "states_at_fermi_level_with_spin_orbit_per_eV_per_atom": 0.39, "dimensions_of_bonding": 3, "is_polar": false, "nearest_neighbours_Å": {"Pt–Al": 2.42, "Pd–Pt": 2.68, "Y–Pt": 3.0}, "neighbours": {"Y": "8 Pt (4 at 3.00 and 4 at 3.54 Å), 6 Al (4 at 3.20 and 2 at 3.39 Å) and 2 Pd at 3.39 Å", "Pd": "4 Pt at 2.68 Å, 4 Al at 2.85 Å and 4 Y at 3.39 Å [distorted cuboctahedron]", "Pt1 and Pt2": "4 Al at 2.48 Å, 4 Pt at 2.85 Å and 4 Y at 3.54 Å", "Pt3": "3 Al (1 at 2.42 and 2 at 2.68 Å), 2 Pd at 2.68 Å and 4 Y at 3.00 Å", "Al1": "4 Pt at 2.68 Å, 4 Pd at 2.85 Å and 4 Y at 3.39 Å [cuboctahedron]", "Al2": "5 Pt (1 at 2.42 and 4 at 2.48 Å) and 4 Y at 3.20 Å"}, "lowest_mixture_of_other_formulas": [{"formula": "YPt3Al2", "space_group": "P6_3/mmc", "share_of_atoms": 0.42, "formation_energy_eV_per_atom": -1.257, "structure_is_from": "OQMD"}, {"formula": "Y2Pt4Al3", "space_group": "Cmce", "share_of_atoms": 0.36, "formation_energy_eV_per_atom": -1.257, "structure_is_from": "Alexandria"}, {"formula": "YPd5Al2", "space_group": "I4/mmm", "share_of_atoms": 0.16, "formation_energy_eV_per_atom": -0.957, "structure_is_from": "the Materials Project"}, {"formula": "YPt", "space_group": "Pnma", "share_of_atoms": 0.06, "formation_energy_eV_per_atom": -1.351, "structure_is_from": "the Materials Project"}], "energy_above_that_mixture_meV_per_atom": 96}, "structure": {"cell": {"a": 4.026, "c": 11.264}, "sites": [["Y", "2g", 0, 0.5, 0.2417], ["Pd", "1a", 0, 0, 0], ["Pt", "1c", 0.5, 0.5, 0.5], ["Pt", "1d", 0, 0, 0.5], ["Pt", "2g", 0, 0.5, 0.8426], ["Al", "1b", 0.5, 0.5, 0], ["Al", "2g", 0, 0.5, 0.628]], "relaxed_in": "r²SCAN", "before_relaxation": {"source": "a calculated one from the Alexandria database", "space_group": "P-4m2", "cell": {"a": 4.047, "c": 11.358}, "sites": [["Y", "2g", 0, 0.5, 0.2415], ["Pd", "1a", 0, 0, 0], ["Pt", "1c", 0.5, 0.5, 0.5], ["Pt", "1d", 0, 0, 0.5], ["Pt", "2g", 0, 0.5, 0.8418], ["Al", "1b", 0.5, 0.5, 0], ["Al", "2g", 0, 0.5, 0.6283]]}}, "notes_on_the_results": {"notes": ["No lower state came from starting with parallel spins."]}, "run_times": {"relaxation_and_ground_state": ["The learned potential PET-MAD, first guess at the structure, which DFT may not use (10 atoms): 11 s on 4 vCPUs (AMD EPYC).", "Our DFT code, r²SCAN single point, 5 runs (10 atoms): from 11 s (196 k-points, light settings) to 29 s (432 k-points) on 4 vCPUs (Intel Xeon), summing to 1.9 min.", "Our DFT code, r²SCAN relaxation (10 atoms, 196 k-points, 5 steps): 34 s on 4 vCPUs (Intel Xeon).", "Our DFT code, r²SCAN single point with band energies (10 atoms, 256 k-points, bands at 115 k-points): 21 s on 16 vCPUs (Intel Xeon).", "Our DFT code, r²SCAN single point with density of states (10 atoms, 147 k-points, 1,176-point k-mesh for the density of states): 30 s on 4 vCPUs (Intel Xeon).", "Our DFT code, r²SCAN+SOC single point with density of states (10 atoms, 147 k-points, 1,176-point k-mesh for the density of states): 41 s on 16 vCPUs (Intel Xeon).", "Together these used 29 vCPU-minutes."]}}